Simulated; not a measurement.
{"formula": "Ba2Ga6O11", "space_group": "Pnnm", "property": "effective masses", "method": {"name": "r²SCAN without spin–orbit coupling or phonons, as the bare bands' conductivity masses, averaged over each edge's carriers at 300 K", "program": "The DFT code and BoltzTraP2 26.3.1", "known_error": "We have no test on bands as narrow as its holes', whose masses depend strongly on the functional, and whose real carriers often hop as small polarons, while in our tests the electrons' masses of 12 semiconductors were 8% off HSE06's."}, "notes": ["A carrier's mass is the harmonic mean over directions.", "The distance to the next band is the least at one k-point, among the states within 0.1 eV of the edge.", "A density-of-states mass gives the effective density of states at 300 K, and can lie under the conductivity mass where a band isn't parabolic.", "Values are capped at 50 mₑ. A heavier mass is only rough, and the interpolation's noise can make it far too light.", "Coordinates of k are in the reciprocal axes of the conventional cell.", "The remaining notes are on the crystal's structure and ground state.", "The gap in r²SCAN is typically 20 to 30% too narrow, by our tests."], "values": {"electron_mass_mₑ": 0.35, "electron_masses_by_direction_mₑ": {"along c": 0.33, "along a": 0.34, "along b": 0.37}, "electron_density_of_states_mass_mₑ": 0.34, "effective_density_of_conduction_states_at_300_K_per_cm3": 5e+18, "conduction_bottom_at": "Γ", "distance_to_the_next_conduction_band_eV": 0.27, "hole_mass_mₑ": 13, "hole_masses_by_direction_mₑ": {"along a": 5.2, "along c": 21, "along b": "over 50"}, "hole_density_of_states_mass_mₑ": 11, "effective_density_of_valence_states_at_300_K_per_cm3": 9.1e+20, "valence_top_at": "near k = (0.17, 0, 0.5)", "distance_to_the_next_valence_band_eV": 0.0}, "structure": {"cell": {"a": 5.096, "b": 22.998, "c": 8.805}, "sites": [["Ba", "4g", 0.0335, 0.155, 0], ["Ba", "4g", 0.3936, 0.6402, 0], ["Ga", "2a", 0, 0, 0], ["Ga", "2c", 0, 0.5, 0], ["Ga", "4e", 0, 0, 0.3328], ["Ga", "8h", 0.0103, 0.4272, 0.3207], ["Ga", "8h", 0.1137, 0.2868, 0.2058], ["O", "4g", 0.0605, 0.2989, 0], ["O", "4g", 0.3275, 0.0546, 0], ["O", "4g", 0.3279, 0.456, 0], ["O", "8h", 0.0063, 0.6529, 0.3208], ["O", "8h", 0.0278, 0.7835, 0.2632], ["O", "8h", 0.1442, 0.951, 0.1633], ["O", "8h", 0.1777, 0.548, 0.1576]], "relaxed_in": "r²SCAN", "starting_structure": "a calculated one from the Materials Project"}, "ground_state": {"method": "r²SCAN", "program": "dft", "energy_above_hull_meV_per_atom": 0, "magnetic_order": "none"}, "notes_on_the_results": {"notes": ["Holes, whose edge lies at a point near k = (0.17, 0, 0.5): 5.22 mₑ along a, 21.0 along c and 4600 along b, with a harmonic mean of 12.5. Their density-of-states mass, with all bands and valleys, is 11.0 mₑ. Two bands meet at the edge, to within 5 meV."]}, "run_times": {"this_property": ["r²SCAN single point with band energies, 7 runs (76 atoms, 15 k-points): from 15 s (bands at 1 k-point) to 6.3 min (bands at 320 k-points) on 16 vCPUs, summing to 18 min.", "BoltzTraP2, band interpolation and Boltzmann transport (76 atoms, 16 bands, 277 irreducible k-points): 6 s on 4 vCPUs (AMD EPYC).", "Together these used 4.9 vCPU-hours."]}}